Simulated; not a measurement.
{"formula": "Ni3S4", "space_group": "Fd-3m", "property": "shifts of the vibrations at Γ with pressure", "method": {"name": "harmonic modes at Γ, from force constants by displacements in r²SCAN, in cells with 2% less and more volume, with the shape and atoms relaxed, in the same magnetic order", "program": "The DFT code, with our own scripts for the modes and their slopes", "known_error": "In our only test on a metal, Sb, the slope was nearly twice the measured one, while in 14 insulators without moments, half of 62 measured slopes, all under 10 cm⁻¹ per GPa, were met within 0.4."}, "notes": ["A Grüneisen parameter is −d ln ν/d ln V, and a slope is that times the frequency over the bulk modulus, both at zero pressure and 0 K.", "In our tests, two codes' Grüneisen parameters differed by up to 0.15 for lines above 170 cm⁻¹, and mostly by up to 0.4 for those from 90 to 150, and none under 90 was compared. For a line near 90 cm⁻¹ that pressure softens fast, they were −5.9 and −4.4.", "In our tests on 20 non-magnetic metals in r²SCAN, 1.5 times the k-points along each axis changed the highest line's Grüneisen parameter by 3% or less in 18, and by 10 and 14% in the other two.", "The k-points can move a metal's low modes far: in our tests a denser mesh raised one by half in one metal, and made a large imaginary one real in another.", "The remaining notes are on the crystal's structure and ground state.", "Without a U, r²SCAN can turn an insulating sulfide or selenide with moments into a metal, as r²SCAN did GaV₄S₈ in our tests, though most such metals had no gap in HSE06 either."], "caution": "Some of these results are doubtful; see the notes after them.", "structure": {"origin_choice": 2, "cell": {"a": 9.42}, "sites": [["Ni", "8a", 0.125, 0.125, 0.125], ["Ni", "16d", 0.5, 0.5, 0.5], ["S", "32e", 0.2582, 0.2582, 0.2582]], "relaxed_in": "r²SCAN", "starting_structure": "a measured one from the Crystallography Open Database"}, "values": {"highest_mode_slope_cm-1_per_GPa": 7.3, "highest_mode_gruneisen_parameter": 1.78, "least_gruneisen_parameter_of_modes_from_50_cm-1": 0.6, "modes": [{"frequency_cm-1": 147, "symmetry": "T2g", "allowed_in": "Raman", "gruneisen_parameter": 1.6, "slope_cm-1_per_GPa": 2.4, "kinetic_energy_and_motion": "Ni 73%, S 27%"}, {"frequency_cm-1": 154, "symmetry": "T2u", "allowed_in": "neither Raman nor infrared", "gruneisen_parameter": 0.6, "slope_cm-1_per_GPa": 1.0, "kinetic_energy_and_motion": "Ni 67%, S 33%"}, {"frequency_cm-1": 155, "symmetry": "T1u", "allowed_in": "infrared", "gruneisen_parameter": 0.6, "slope_cm-1_per_GPa": 1.0, "kinetic_energy_and_motion": "Ni 75%, S 25%"}, {"frequency_cm-1": 222, "symmetry": "Eu", "allowed_in": "neither Raman nor infrared", "gruneisen_parameter": 0.84, "slope_cm-1_per_GPa": 1.9, "kinetic_energy_and_motion": "Ni 90%"}, {"frequency_cm-1": 233, "symmetry": "Eg", "allowed_in": "Raman", "gruneisen_parameter": 1.58, "slope_cm-1_per_GPa": 3.7, "kinetic_energy_and_motion": "S 100%"}, {"frequency_cm-1": 236, "symmetry": "T1g", "allowed_in": "neither Raman nor infrared", "gruneisen_parameter": 1.66, "slope_cm-1_per_GPa": 4.0, "kinetic_energy_and_motion": "S 100%"}, {"frequency_cm-1": 242, "symmetry": "T1u", "allowed_in": "infrared", "gruneisen_parameter": 1.25, "slope_cm-1_per_GPa": 3.1, "kinetic_energy_and_motion": "Ni 95%"}, {"frequency_cm-1": 277, "symmetry": "A2u", "allowed_in": "neither Raman nor infrared", "gruneisen_parameter": 1.09, "slope_cm-1_per_GPa": 3.0, "kinetic_energy_and_motion": "Ni 98%"}, {"frequency_cm-1": 293, "symmetry": "T2g", "allowed_in": "Raman", "gruneisen_parameter": 2.37, "slope_cm-1_per_GPa": 7.0, "kinetic_energy_and_motion": "S 79%, Ni 21%; stretches Ni–S"}, {"frequency_cm-1": 331, "symmetry": "T2u", "allowed_in": "neither Raman nor infrared", "gruneisen_parameter": 1.52, "slope_cm-1_per_GPa": 5.1, "kinetic_energy_and_motion": "S 67%, Ni 33%; stretches Ni–S"}, {"frequency_cm-1": 339, "symmetry": "Eu", "allowed_in": "neither Raman nor infrared", "gruneisen_parameter": 1.63, "slope_cm-1_per_GPa": 5.6, "kinetic_energy_and_motion": "S 90%; stretches Ni–S"}, {"frequency_cm-1": 349, "symmetry": "T2g", "allowed_in": "Raman", "gruneisen_parameter": 2.08, "slope_cm-1_per_GPa": 7.3, "kinetic_energy_and_motion": "S 94%; stretches Ni–S"}, {"frequency_cm-1": 352, "symmetry": "T1u", "allowed_in": "infrared", "gruneisen_parameter": 1.47, "slope_cm-1_per_GPa": 5.2, "kinetic_energy_and_motion": "S 53%, Ni 47%; stretches Ni–S"}, {"frequency_cm-1": 373, "symmetry": "T1u", "allowed_in": "infrared", "gruneisen_parameter": 1.9, "slope_cm-1_per_GPa": 7.1, "kinetic_energy_and_motion": "S 75%, Ni 25%; stretches Ni–S"}, {"frequency_cm-1": 398, "symmetry": "A1g", "allowed_in": "Raman", "gruneisen_parameter": 1.95, "slope_cm-1_per_GPa": 7.8, "kinetic_energy_and_motion": "S 100%; stretches Ni–S"}, {"frequency_cm-1": 407, "symmetry": "A2u", "allowed_in": "neither Raman nor infrared", "gruneisen_parameter": 1.78, "slope_cm-1_per_GPa": 7.3, "kinetic_energy_and_motion": "S 98%; stretches Ni–S"}], "bulk_modulus_GPa": 99}, "ground_state": {"method": "r²SCAN", "program": "dft", "energy_above_hull_meV_per_atom": 0, "magnetic_order": "ferrimagnetic"}, "notes_on_the_results": {"notes": ["If it's really a metal, free electrons largely hide the infrared lines.", "A separate calculation of its harmonic spectrum, by frozen waves, found no imaginary mode at its own wavevectors.", "The remaining notes are on the crystal's structure and ground state.", "DFT often gives a metal weak moments that the real one lacks, so this one's may not be real."]}, "run_times": {"this_property": ["r²SCAN relaxation in a fixed cell, 4 runs (14 atoms, 432 k-points, spin-polarised, 3 steps): 12 to 19 s each on 16 vCPUs (AMD EPYC), summing to 62 s.", "r²SCAN finite-difference Γ-point phonons with their ground state, 3 runs (14 atoms, 432 k-points, spin-polarised): 3.9 to 4.7 min each on 16 vCPUs (AMD EPYC), summing to 13 min.", "Together these used 3.6 vCPU-hours."]}}